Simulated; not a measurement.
{"formula": "HfZrTiNi4As4", "space_group": "Pm", "property": "band gap", "method": {"name": "HSE06, without phonons or spin–orbit coupling, but for the values that name the coupling", "program": "dft", "known_error": "In our tests HSE06 closed several narrow gaps, of up to 0.3 eV, and an optical one of 0.75 eV. A zero can also be false where the real crystal has a lower symmetry."}, "values": {"band_gap_eV": 0.0, "band_gap_with_spin_orbit_eV": 0.0}, "structure": {"cell": {"a": 6.352, "b": 3.773, "c": 7.128, "beta": 90.2}, "sites": [["Hf", "1a", 0, 0, 0], ["Zr", "1b", 0.4627, 0.5, 0.51], ["Ti", "1b", 0.9515, 0.5, 0.3734], ["Ni", "1a", 0.1194, 0, 0.6298], ["Ni", "1a", 0.6282, 0, 0.2459], ["Ni", "1b", 0.3333, 0.5, 0.1338], ["Ni", "1b", 0.864, 0.5, 0.7468], ["As", "1a", 0.2378, 0, 0.3137], ["As", "1a", 0.7508, 0, 0.5757], ["As", "1b", 0.2429, 0.5, 0.8166], ["As", "1b", 0.7061, 0.5, 0.0626]], "relaxed_in": "r²SCAN", "starting_structure": "a calculated one from the Open Quantum Materials Database"}, "ground_state": {"method": "r²SCAN", "program": "dft", "energy_above_hull_meV_per_atom": 23, "band_gap_eV": 0.0, "band_gap_with_spin_orbit_eV": 0.0, "magnetic_order": "none"}, "notes_on_the_results": {"notes": ["The valence and conduction bands overlap, by at least 0.56 eV.", "When HSE06 is made self-consistent with spin–orbit coupling, any gap is still under 0.05 eV."]}, "run_times": {"this_property": ["HSE06 single point with band energies (11 atoms, 105 k-points, bands at 14 k-points): 57 s on 16 vCPUs (AMD EPYC).", "HSE06+SOC single point with band energies (11 atoms, 105 k-points, bands at 2 k-points): 3.6 min on 32 vCPUs (AMD EPYC).", "Together these used 2.2 vCPU-hours."]}}